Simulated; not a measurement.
{"title": "H₂ breaking the Si–O back bond of (*O)₂SiF₂, on amorphous SiO₂ with 4.1 OH per nm² (after 1 HF), at site 1", "sort": "cleavage of a back bond", "process": "chemical etching, by neutral molecules or atoms in a vacuum, with no ions, light or solvent", "equation": "(*O)₂SiF₂ + H₂(g) → (*O)SiHF₂ + *OH", "notation": "A star marks an atom that is bound to the rest of the solid, a dot a dangling bond, and (g) one molecule or atom in the gas.", "surface": "amorphous SiO₂ with 4.1 OH per nm². On the reacting Si atom, F took the place of OH. The surface had already been through (*O)₃SiF + HF(g) → (*O)₂SiF₂ + *OH. Each earlier step gave the lowest such product that a search found, whatever its barrier. The values are those of this slab's site 1 alone, and a glass's other sites can differ widely, even with the same formula.", "molecules": ["H₂, hydrogen"], "series": [{"series": "A molecule breaks one of a surface atom's bonds (the proton's relay: none; the surface: amorphous SiO₂ with 4.1 OH per nm²; the site: 1; the bond: to *O (a back bond); the atom's end groups: F₂; the atom's bonds to the solid: 2; the earlier steps: 1 × HF)", "what_changes": "the etchant", "here": "H₂"}, {"series": "A molecule breaks one of a surface atom's bonds (the etchant: H₂; the proton's relay: none; the atom's end groups: F₂; the atom's bonds to the solid: 2; the earlier steps: 1 × HF; the kind of bond: one to the solid)", "what_changes": "the surface and its site", "here": "amorphous SiO₂ with 4.1 OH per nm²; site 1; (*O)₂SiF₂; bond to *O (a back bond)"}, {"series": "A molecule breaks one of a surface atom's bonds (the etchant: H₂; the proton's relay: none; the surface: amorphous SiO₂ with 4.1 OH per nm²; the site: 1; the atom's end groups at first: F; the kind of bond: one to the solid; the earlier steps' gas: HF)", "what_changes": "the number of earlier steps on that atom", "here": "1, (*O)₂SiF₂, bond to *O (a back bond)"}], "method": {"slab": "The slab was cut from a glass that the learned potential PET-MAD-S 1.6 quenched from the melt, and that r²SCAN+rVV10 relaxed to zero stress. Its lower part is held, and the cut bonds there are capped with H or OH. That potential chose which silanols to condense, and annealed the top, and r²SCAN+rVV10 then chose among several forms. For this record DFT relaxed all but the 34 held atoms of the slab's 102 (Si₂₉H₁₂O₅₉F₂), in a periodic cell of 12.05 by 12.04 Å at 91° (1.45 nm²) that is 30 Å high. The cell's sides and the held atoms' places were set beforehand, with our DFT code, another plane-wave PAW code.", "dft": "Plane-wave PAW DFT in VASP 6.6.1, with a cutoff of 500 eV, the Γ point alone, Gaussian smearing of 0.01 eV and a dipole correction. Each gas is one molecule in a box, at the same cutoff. The PAW datasets are VASP's F_GW_new, H_GW, O_GW_new and Si, whose projectors are applied in real space on slabs. Structures were converged on r²SCAN+rVV10's own forces, to 0.03 eV/Å unless a doubt says otherwise, by our optimiser, in which a learned potential only chooses the next point. Each energy is then a single point from a fresh start, with its total moment held at a whole number. Where a closed shell on a slab had orbitals that polarise easily, or a narrow gap, a start with opposed moments was tried too, and a triplet if that won, if the gap was narrow or, in r²SCAN+rVV10, if one atom had filled and empty levels close together. A molecule with a small gap was tried at other total moments. Other methods began from r²SCAN+rVV10's moments, and on a slab kept an open shell's total. The lowest state is given, and that search can miss a lower one. The values in HSE06-D3(BJ), rev-vdW-DF2 and RPBE are such single points on r²SCAN+rVV10's structures, and not those methods' own minima or saddles. RPBE has no dispersion term, so can put a state that dispersion binds, as it does a large adsorbed molecule, far too high. Short launches in RPBE start each run, seed its spins, and print the charges of r²SCAN+rVV10's orbitals, which they then hold still. Their energies and forces, of which VASP can warn, aren't used. HSE06's exact exchange is on VASP's coarser grid (PRECFOCK = Fast), which by an estimate puts about 1% of such cases off by 0.02 to 0.05 eV, or over 10% of a small value.", "search": "Paths were searched with the potential PET-MAD (PET-MAD-S 1.6, learned from r²SCAN without spin), with D3(BJ) added. From 2 choices of reacting atoms it relaxed 179 poses with the bonds half made, tried to climb from 26 of them to saddles, and drove the bonds from 16 other starts, and found 42 paths, repeats included. 6 of the lowest paths were then tried in DFT. The record gives one that runs downhill from the gas if there is one, and otherwise the lowest, preferring those without side reactions. Each saddle has a negative curvature in DFT, and was followed down on both sides. A lower path, or another reaction altogether, may exist. Any barrier between the gas and the path's start wasn't searched for in DFT. Beside those counts, a second search from 40 new starts, with another learned potential, offered DFT two further paths. The path that is given came from it. The lowest product was also sought by a second search, from new starts.", "clusters": "A value “on a cluster” is the slab's in HSE06-D3(BJ), plus the named method's less HSE06-D3(BJ)'s on H6F2O2Si2, which is cut from each structure around the reacting atoms, with H on its 4 cut bonds. A gas is its own cluster. Those runs are PySCF's, all-electron and scalar-relativistic (X2C), with density fitting and no counterpoise correction. The functionals are in x2c-TZVPPall with added diffuse functions, and the VV10 and rVV10 terms are evaluated on densities that were converged without them. CCSD(T) is on restricted Hartree–Fock orbitals in x2c-TZVPPall, with a frozen core, and without the empty natural orbitals that MP2 and HSE06 hardly fill. MP2 adds those orbitals and the step to x2c-QZVPPall with diffuse functions, without extrapolating. Whatever the cluster leaves out, such as most of a molecule's binding by dispersion, stays the hybrid's. As a test of the cut, the change from r²SCAN+rVV10 to HSE06-D3(BJ) in the barrier differs by 0.04 eV between cluster and slab, or 2% of that value. In six steps of deposition, ωB97M-V's values on a cluster lay a mean 0.07 eV (6%) from its values on the whole slab in our DFT code, mostly binding more, and 0.19 eV (25%) for one adsorption.", "zero_point_terms": "They are harmonic, from the vibrations of 8 atoms at and around the reacting bonds, with all the others held. DFT's are from central differences of 0.03 Å, which soften the turning of an X–H, so that a free H₂'s or HF's reads up to about 200i cm⁻¹. "}, "known_errors": ["Where 17 saddles from the same search were set against experiments, mostly for small molecules on silicon and metals, r²SCAN+rVV10's energy from the gas was off by 0.38 eV on average (70% of their mean size), and too low in 16. Against seven measured activation energies of eliminations from silanes, halodisilanes and germanes in the gas, r²SCAN+rVV10 with zero-point terms was off by 0.18 eV on average (8%), and missed our mark on the changes between like reactions (0.28 eV off, or about 100% of their mean size). On those molecules ωB97M-V (7%) and CCSD(T) (5%) met our marks. The highest step of one atom's removal didn't predict the measured activation energies of eight whole etches of Si and SiO₂, and missed our mark. Three of those, all by halogens or their atoms, had a stage for which no path to a stable product was found, and the other five were off by 0.8 eV on average (about 80%). These checks, and any counts of repeated searches, are from calculations in our DFT code, another code. The quickest 26 of 28 steps that were searched afresh in both codes had the same sort of outcome, though in one a search found only a part of the path. Their r²SCAN+rVV10 barriers and other energies differed by a mean 0.018 eV (under 2%), and by at most 0.05 eV but for two reaction energies (0.13 and 0.28 eV), whose searches probably found different products. The other 2 weren't compared.", "In a random 44 steps with a whole barrier, a harder search from another seed moved that by a mean 0.04 eV (3%), and lowered no highest saddle by over 0.05 eV, but in two it found only a barrier 0.3 or 0.5 eV (5 or 48%) higher. Of eight with a partial or stray path, it lowered one by 1.05 eV (75% of those barriers' mean). Of 11 with no barrier, it gave a saddle in one. ", "Energies are electronic ones, extrapolated to no smearing, with no zero-point, thermal or entropy terms and no spin–orbit coupling. They hold for this slab and coverage, and the slab's size wasn't varied for this case.", "A surface that earlier steps prepared may not be in its lowest form. "], "doubts": ["This is one patch of 1.5 nm² of one glass, whose sites differ from each other and from other patches'. It has strained small rings, and hollows about 5 Å deep."], "reacting_bonds": {"mechanism_searched": "The reacting Si atom gains H, and the O atom from which it parts gains H.", "site_and_mechanism": "directly", "bonds_to_form": ["Si74–H103", "O77–H104"], "bonds_to_break": ["H103–H104", "Si74–O77"]}, "outcome": "One saddle was found on the path.", "values": [{"quantity": "barrier", "definition": "The energy of the saddle less that of the path's start.", "eV": {"r²SCAN+rVV10": 2.33, "CCSD(T) on a cluster": 2.63, "HSE06-D3(BJ)": 2.35, "rev-vdW-DF2": 2.27, "RPBE": 2.48, "ωB97M-V on a cluster": 2.49}, "agreement": "The slab's 3 methods with dispersion span 0.08 eV, or 3% of r²SCAN+rVV10's value.", "zero_point_term_to_add_eV": {"r²SCAN+rVV10": 0.08}}, {"quantity": "saddle's energy from the gas", "definition": "The energy of the saddle less that of the reactants apart. It's negative where the saddle lies below the gas's level.", "eV": {"r²SCAN+rVV10": 2.3, "CCSD(T) on a cluster": 2.58, "HSE06-D3(BJ)": 2.29, "rev-vdW-DF2": 2.23, "RPBE": 2.49, "ωB97M-V on a cluster": 2.44}, "agreement": "The slab's 3 methods with dispersion agree on the sign, and span 0.07 eV, or 3% of r²SCAN+rVV10's value. RPBE, without dispersion, has the same sign as r²SCAN+rVV10.", "zero_point_term_to_add_eV": {"r²SCAN+rVV10": 0.11}}, {"quantity": "reverse barrier", "definition": "The energy of the saddle less that of the path's end.", "eV": {"r²SCAN+rVV10": 1.5, "CCSD(T) on a cluster": 1.78, "HSE06-D3(BJ)": 1.6, "rev-vdW-DF2": 1.53, "RPBE": 1.8, "ωB97M-V on a cluster": 1.7}, "agreement": "The slab's 3 methods with dispersion span 0.10 eV, or 7% of r²SCAN+rVV10's value.", "zero_point_term_to_add_eV": {"r²SCAN+rVV10": -0.11}}, {"quantity": "adsorption energy", "definition": "The energy of the path's start less that of the reactants apart. It's negative where the gas binds, before it reacts. Only places near the reacting sites were searched.", "eV": {"r²SCAN+rVV10": -0.04, "CCSD(T) on a cluster": -0.05, "HSE06-D3(BJ)": -0.05, "rev-vdW-DF2": -0.04, "RPBE": 0.01, "ωB97M-V on a cluster": -0.05}, "agreement": "The slab's 3 methods with dispersion agree on the sign, and span 0.01 eV.", "zero_point_term_to_add_eV": {"r²SCAN+rVV10": 0.03}}, {"quantity": "reaction energy", "definition": "The energy of the path's end less that of the reactants apart. It's negative where the step releases energy. The product is the minimum in which this path ends, and may not be the lowest.", "eV": {"r²SCAN+rVV10": 0.79, "CCSD(T) on a cluster": 0.81, "HSE06-D3(BJ)": 0.69, "rev-vdW-DF2": 0.7, "RPBE": 0.69, "ωB97M-V on a cluster": 0.74}, "agreement": "The slab's 3 methods with dispersion agree on the sign, and span 0.10 eV, or 13% of r²SCAN+rVV10's value. RPBE, without dispersion, has the same sign as r²SCAN+rVV10.", "zero_point_term_to_add_eV": {"r²SCAN+rVV10": 0.22}}, {"quantity": "reaction energy to the lowest product found", "definition": "The same equation's energy, to the lowest product of a separate search over sites and conformers, which a learned potential proposed and DFT relaxed. No path to that product was calculated. This case's series take this value. Its route or site: directly. In it Si74 is bonded to H103, F100, F101 and O78; O77 is bonded to H104 and Si69; H103 is bonded to Si74; H104 is bonded to O77.", "eV": {"r²SCAN+rVV10": 0.69, "HSE06-D3(BJ)": 0.59, "rev-vdW-DF2": 0.6, "RPBE": 0.61}, "agreement": "The slab's 3 methods with dispersion agree on the sign, and span 0.10 eV, or 14% of r²SCAN+rVV10's value. RPBE, without dispersion, has the same sign as r²SCAN+rVV10."}], "rate_constants": {"about": "log₁₀ of rates in s⁻¹ over one saddle at one site, by harmonic transition-state theory. Each takes its method's energies, and r²SCAN+rVV10's quantum vibrations of the atoms that the zero-point terms cover, with those under 50 cm⁻¹ raised to that. The spread is that of the methods with dispersion. It isn't the whole error, since tunnelling, other paths, anharmonic motion and the other atoms' entropy are left out. None is given where a barrier is too low for the theory, or from a molecule that the method binds by under 3kT. They haven't been checked against measurements, and aren't rates of growth or etching.", "tables": [{"of": "From the gas over the saddle. It's for a free site and an ideal gas at 1 Torr, and holds while adsorbed molecules mostly desorb again. None is given where they would mostly fill the site.", "rates": [{"celsius": 25, "log10_per_second": {"r²SCAN+rVV10": -35.7, "CCSD(T) on a cluster": -40.6, "HSE06-D3(BJ)": -35.7, "rev-vdW-DF2": -34.6, "RPBE": -39.0, "ωB97M-V on a cluster": -38.2}, "spread_in_decades": 6.0}, {"celsius": 250, "log10_per_second": {"r²SCAN+rVV10": -18.7, "CCSD(T) on a cluster": -21.5, "HSE06-D3(BJ)": -18.7, "rev-vdW-DF2": -18.0, "RPBE": -20.6, "ωB97M-V on a cluster": -20.1}, "spread_in_decades": 3.5}, {"celsius": 600, "log10_per_second": {"r²SCAN+rVV10": -9.6, "CCSD(T) on a cluster": -11.3, "HSE06-D3(BJ)": -9.6, "rev-vdW-DF2": -9.2, "RPBE": -10.8, "ωB97M-V on a cluster": -10.5}, "spread_in_decades": 2.1}]}, {"of": "Backwards from the path's end over the saddle.", "rates": [{"celsius": 25, "log10_per_second": {"r²SCAN+rVV10": -11.4, "CCSD(T) on a cluster": -16.0, "HSE06-D3(BJ)": -13.1, "rev-vdW-DF2": -11.8, "RPBE": -16.4, "ωB97M-V on a cluster": -14.7}, "spread_in_decades": 4.6}, {"celsius": 250, "log10_per_second": {"r²SCAN+rVV10": -1.3, "CCSD(T) on a cluster": -3.9, "HSE06-D3(BJ)": -2.3, "rev-vdW-DF2": -1.5, "RPBE": -4.2, "ωB97M-V on a cluster": -3.2}, "spread_in_decades": 2.6}, {"celsius": 600, "log10_per_second": {"r²SCAN+rVV10": 4.1, "CCSD(T) on a cluster": 2.5, "HSE06-D3(BJ)": 3.5, "rev-vdW-DF2": 3.9, "RPBE": 2.4, "ωB97M-V on a cluster": 3.0}, "spread_in_decades": 1.6}]}]}, "states": {"about": "All of these are r²SCAN+rVV10's, unless a key names another method. An atom's number is its place in the cell, and a bonded neighbour is any atom within about 1.3 times the sum of the covalent radii, which at a saddle can be a mere contact. Energies count from the surface before the step, with any arriving gas far away. An imaginary wavenumber is from DFT's curvature along a direction that the optimiser's model gave, so its size is roughly a lower limit. Stiff vibrations are the harmonic ones above 1300 cm⁻¹, of the atoms around the reacting bonds alone. A slab's gap and edges are those of the whole thin slab at its k-points, surface states and underside included, so they aren't the material's own. Where a molecule has no bound empty level, its LUMO is a state of its box. The dipole is the whole cell's, and is positive where its positive end is on top. Bader's charges are from VASP's smooth valence density, in basins that critic2 found, and in tests lay up to 0.23 e from those of our DFT code (about 6% of Si's, and 10% of H's). ", "in_order": [{"state": "the surface before the step", "is": "a minimum", "lengths_Å": {"Si74–O77": 1.61}, "bonded_neighbours_Å": {"Si74": "F100 1.57, F101 1.58, O78 1.60, O77 1.61", "O77": "Si74 1.61, Si69 1.62"}, "bader_charges_e": {"Si74": 3.27, "O77": -1.61}, "gap_eV": {"r²SCAN+rVV10": 6.33, "HSE06-D3(BJ)": 7.42}, "band_edges_from_the_vacuum_eV": {"r²SCAN+rVV10": {"highest_filled": -8.03, "lowest_empty": -1.71}, "HSE06-D3(BJ)": {"highest_filled": -8.96, "lowest_empty": -1.55}}, "dipole_e_Å": -0.29, "angles_deg": {"Si74–O77–Si69": 132}}, {"state": "the arriving gas", "is": "a molecule of H₂", "lengths_Å": {"H103–H104": 0.74}, "stiff_vibrations_per_cm": [4388], "bonded_neighbours_Å": {"H103": "H104 0.74", "H104": "H103 0.74"}, "bader_charges_e": {"H103": 0.0, "H104": 0.0}, "homo_lumo_gap_eV": {"r²SCAN+rVV10": 10.86, "HSE06-D3(BJ)": 11.46}}, {"state": "the path's start", "is": "a minimum", "energy_eV": -0.04, "lengths_Å": {"Si74–H103": 3.56, "O77–H104": 2.85, "H103–H104": 0.74, "Si74–O77": 1.61}, "stiff_vibrations_per_cm": [4371], "bonded_neighbours_Å": {"Si74": "F100 1.57, F101 1.58, O78 1.60, O77 1.61", "O77": "Si74 1.61, Si69 1.62", "H103": "H104 0.74", "H104": "H103 0.74"}, "bader_charges_e": {"Si74": 3.27, "O77": -1.62, "H103": 0.0, "H104": 0.01, "sum over the atoms from the gas": 0.0}, "gap_eV": {"r²SCAN+rVV10": 6.33, "HSE06-D3(BJ)": 7.43}, "dipole_e_Å": -0.29}, {"state": "the saddle", "is": "a saddle", "energy_eV": 2.3, "lengths_Å": {"Si74–H103": 1.65, "O77–H104": 1.17, "H103–H104": 1.08, "Si74–O77": 1.79}, "angles_deg": {"H104–H103–Si74": 81, "O77–Si74–H103": 74, "H103–H104–O77": 133, "Si74–O77–H104": 73}, "imaginary_wavenumber_per_cm": 1255, "stiff_vibrations_per_cm": [1838, 2004], "bonded_neighbours_Å": {"Si74": "F100 1.58, F101 1.62, H103 1.65, H104 1.83, O78 1.65, O77 1.79", "O77": "H104 1.17, Si69 1.66, Si74 1.79", "H103": "Si74 1.65", "H104": "O77 1.17, Si74 1.83"}, "bader_charges_e": {"Si74": 3.21, "O77": -1.54, "H103": -0.54, "H104": 0.53, "sum over the atoms from the gas": -0.01}, "gap_eV": {"r²SCAN+rVV10": 6.39, "HSE06-D3(BJ)": 7.49}, "dipole_e_Å": -0.38}, {"state": "the path's end", "is": "a minimum", "energy_eV": 0.79, "lengths_Å": {"Si74–H103": 1.46, "O77–H104": 0.97, "H103–H104": 2.82, "Si74–O77": 2.92}, "stiff_vibrations_per_cm": [2359, 3560], "bonded_neighbours_Å": {"Si74": "H103 1.46, F100 1.57, F101 1.59, O78 1.62", "O77": "H104 0.97, Si69 1.61", "H103": "Si74 1.46", "H104": "O77 0.97"}, "bader_charges_e": {"Si74": 3.12, "O77": -1.5, "H103": -0.63, "H104": 0.69, "sum over the atoms from the gas": 0.06}, "gap_eV": {"r²SCAN+rVV10": 6.47, "HSE06-D3(BJ)": 7.59}, "dipole_e_Å": -0.34}]}, "structures": {"about": "Positions in Å of the reacting groups and the atoms that hold them, with the vacuum along +z. The minima and saddles are r²SCAN+rVV10's. The slab is periodic in its plane, so two bonded atoms may be printed a cell apart.", "the path's start": "Si69 6.33 -1.01 14.37; Si74 8.05 0.64 16.12; O77 6.90 0.35 15.04; O78 9.50 0.22 15.61; F100 7.75 -0.12 17.46; F101 8.02 2.18 16.47; H103 4.86 1.44 17.51; H104 4.83 1.24 16.79", "the saddle": "Si69 6.32 -1.00 14.39; Si74 8.11 1.08 16.07; O77 6.80 0.45 15.03; O78 9.21 0.07 15.37; F100 7.81 0.46 17.49; F101 9.12 2.33 16.28; H103 6.93 2.24 16.07; H104 6.46 1.50 15.43", "the path's end": "Si69 6.28 -0.80 14.40; Si74 8.87 0.97 16.83; O77 6.68 0.67 14.93; O78 9.53 0.15 15.61; F100 7.84 0.02 17.55; F101 10.02 1.25 17.89; H103 8.28 2.25 16.47; H104 6.56 1.46 14.38"}, "run_times": ["search for the lowest product with the learned potential PET-MAD and D3(BJ), 2 runs (102 to 104 atoms): 700 to 1,008 s each on 16 vCPUs (AMD EPYC).", "relaxations with the learned potential PET-MAD and D3(BJ) (102 atoms): 377 s on 8 vCPUs (AMD EPYC).", "search for the step's paths with the learned potential PET-MAD and D3(BJ) (104 atoms): 1,346 s on 16 vCPUs (Intel Xeon).", "starts for a second search with the learned potential PET-MAD and D3(BJ) (104 atoms): 471 s on 8 vCPUs (AMD EPYC).", "searches for saddles and their ends with a learned potential, and not DFT (104 atoms): 38 s on one shared H100.", "single points on a second search's paths with the learned potential PET-MAD and D3(BJ) (104 atoms): 107 s on 4 vCPUs (AMD EPYC).", "first guesses at the step's saddles with the learned potential PET-MAD and D3(BJ) (104 atoms): 661 s on 16 vCPUs (AMD EPYC).", "relaxations with a learned potential, and not DFT (104 atoms): 43 s on one shared H100.", "checks of the proposed structures with the learned potential PET-MAD and D3(BJ) (104 atoms): 30 s on 8 vCPUs (Intel Xeon).", "single points of a molecule or a capped cluster in HSE06-D3(BJ), ωB97M-V, r²SCAN+rVV10, in a triple-zeta basis, in PySCF, 5 runs (2 to 12 atoms): 5 to 65 s each on 8 vCPUs (AMD EPYC).", "CCSD(T) of a molecule or a capped cluster in a triple-zeta basis, with MP2 in a quadruple-zeta one, in PySCF, 5 runs (2 to 12 atoms): 5 to 109 s each on 8 vCPUs (AMD EPYC)."]}